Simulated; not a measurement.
{"formula": "CrMnFeAl", "space_group": "R3m", "property": "electric field gradients and quadrupole couplings", "method": {"name": "r²SCAN", "program": "dft", "known_error": "In our tests on 74 crystals, none a known magnet or with a U, 83 quadrupole couplings lay typically 10% from the measured ones, but small ones can be far off, and in four salts with nearly degenerate d orbitals Fe's Mössbauer splittings were mostly 1.6 to 3 times too large."}, "notes": ["The gradients are for atoms at rest. Vzz is the tensor's principal value of largest size. A coupling is the size of eQVzz/h, for the isotope's tabulated quadrupole moment Q (Stone, IAEA, INDC(NDS)-0833, 2021).", "The gradients are those of the magnetic state, whose order, uneven filling of the orbitals or slight distortion can give a site a gradient or an asymmetry that the structure's symmetry forbids. Where it makes a site's atoms differ, the largest is given. An NQR line leaves out the hyperfine field of that order, which would split it.", "The remaining notes are on the crystal's structure and ground state.", "r²SCAN puts the magnetic metals Cr, Fe and Co too low in energy beside many of their compounds, so one that has been made can seem unstable, most of all where that element is among its competing phases.", "r²SCAN can give a metal moments that are too large, or that the real one lacks, and can choose the wrong order."], "caution": "Some of these results are doubtful; see the notes after them.", "values": {"sites": {"Cr": {"Vzz_1e21_V_per_m2": 2.39, "asymmetry": 0.0, "isotope": "53Cr", "quadrupole_coupling_size_MHz": 8.68, "highest_NQR_line_MHz": 4.34}, "Mn": {"Vzz_1e21_V_per_m2": 1.11, "asymmetry": 0.0, "isotope": "55Mn", "quadrupole_coupling_size_MHz": 8.89, "highest_NQR_line_MHz": 2.67}, "Fe": {"Vzz_1e21_V_per_m2": 3.1, "asymmetry": 0.0}, "Al": {"Vzz_1e21_V_per_m2": 0.36, "asymmetry": 0.0, "Vzz_axis": "along c (along its bonds to Fe and Mn)", "isotope": "27Al", "quadrupole_coupling_size_MHz": 1.28, "highest_NQR_line_MHz": 0.383}}}, "structure": {"cell": {"a": 4.186, "c": 10.203}, "sites": [["Cr", "3a", 0, 0, 0], ["Mn", "3a", 0, 0, 0.2636], ["Fe", "3a", 0, 0, 0.7729], ["Al", "3a", 0, 0, 0.5136]], "relaxed_in": "r²SCAN", "starting_structure": "a calculated one from the Open Quantum Materials Database"}, "ground_state": {"method": "r²SCAN", "program": "dft", "energy_above_hull_meV_per_atom": 160, "magnetic_order": "antiferromagnetic"}, "notes_on_the_results": {"notes": ["By Löwdin's projections, Al's p orbital along the axis of Vzz holds 0.95 electrons, and the two across it 0.96 each on average. These counts move charge from anions to cations, so they compare only between sites with like neighbours, and to about 0.03 electron. In our tests an imbalance of under 0.2 electron followed the gradient poorly.", "At Cr, Mn and Fe, a coarser mesh of k-points may change the gradient by up to a quarter, or by 0.04 × 10²¹ V/m² where it is small.", "The remaining notes are on the crystal's structure and ground state.", "The crystal's relaxation began in space group F-43m with 4 atoms in the primitive cell, and didn't keep that symmetry.", "Against the structure on which the magnetic orders were first compared, the lowest one's relaxation strains the crystal by up to 1.5% and shifts atoms by up to 0.13 Å."]}, "run_times": {"this_property": ["r²SCAN single point with electric field gradients, 2 runs (8 atoms, spin-polarised): 38 s (2,048 k-points) and 60 s (4,000 k-points) on 16 vCPUs (AMD EPYC).", "r²SCAN single point (8 atoms, 864 k-points, spin-polarised): 61 s on 4 vCPUs (AMD EPYC).", "Together these used 30 vCPU-minutes."]}}